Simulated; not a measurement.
{"formula": "Sr2PdAu4Sn3", "space_group": "P-4m2", "property": "Mössbauer parameters", "of": {"nucleus": "197Au"}, "method": {"name": "r²SCAN", "program": "our DFT code", "known_error": "Those of linear gold(I) were 11 to 38% too small, and those of square-planar gold(III) up to 1.9 mm/s off, most of all where the measured one is near zero."}, "notes": ["Spin–orbit coupling is left out, which can move the gradients at and beside Au and Sn. In our tests it moved some heavy elements' by next to nothing, and Bi's in Bi₂Se₃ by over half.", "The line was fitted to shifts from −1.47 to +2.45 mm/s, so one outside that range may be further off."], "structure": {"cell": {"a": 4.585, "c": 11.426}, "sites": [["Sr", "2g", 0, 0.5, 0.243], ["Pd", "1a", 0, 0, 0], ["Au", "1c", 0.5, 0.5, 0.5], ["Au", "1d", 0, 0, 0.5], ["Au", "2g", 0, 0.5, 0.8653], ["Sn", "1b", 0.5, 0.5, 0], ["Sn", "2g", 0, 0.5, 0.6321]], "relaxed_in": "r²SCAN", "starting_structure": "a calculated one from the Alexandria database"}, "values": {"sites": {"Au1": {"isomer_shift_mm_per_s": null, "quadrupole_splitting_mm_per_s": -0.56, "Vzz_1e21_V_per_m2": -5.29, "asymmetry": 0, "Vzz_axis": "along c"}, "Au2": {"isomer_shift_mm_per_s": null, "quadrupole_splitting_mm_per_s": -0.55, "Vzz_1e21_V_per_m2": -5.22, "asymmetry": 0, "Vzz_axis": "along c"}, "Au3": {"isomer_shift_mm_per_s": null, "quadrupole_splitting_mm_per_s": 0.93, "Vzz_1e21_V_per_m2": 8.15, "asymmetry": 0.7, "Vzz_axis": "at right angles to c"}}}, "ground_state": {"method": "r²SCAN", "program": "our DFT code", "energy_above_hull_meV_per_atom": 62, "magnetic_order": "none"}, "repeats": [{"of": "a Mössbauer calculation", "report": ["Where the record gives no value, any figure that this repeat has for it isn't a value either.", "Mössbauer parameters of ¹⁹⁷Au, by VASP in r²SCAN, for the crystal at rest and without moments. Every atom is held where it was in our DFT code's calculation of the quadrupole splitting.", "Au1: quadrupole splitting −0.66 mm/s, from Vzz = −6.20 along c and η = 0.", "Au2: quadrupole splitting −0.67 mm/s, from Vzz = −6.36 along c and η = 0.", "Au3: quadrupole splitting +1.22 mm/s, from Vzz = +10.8 at right angles to c and η = 0.63.", "The isomer shift isn't repeated, since VASP gives no density at a nucleus.", "Vzz is in 10²¹ V/m², and the splitting is for Q = +547 mb.", "Spin–orbit coupling is left out, which can move the gradients at and beside Au and Sn.", "The number of sites follows from the structure, which the repeat holds, so it isn't checked.", "In our repeats of about 150 crystals, VASP's gradients of over 10²¹ V/m² at Os to Hg differed in size from those of our DFT code by a median 19%, and were the larger four times in five."]}], "notes_on_the_results": {"notes": ["The parameters are for atoms at rest. Velocities are for the γ ray of 77.3 keV. The splitting has the sign of eQVzz, for the ground level's tabulated quadrupole moment Q of +547 mb (Stone, IAEA, INDC(NDS)-0833, 2021). A site's number counts its element's sites in the structure's order.", "At Au1 the isomer shift comes out as +2.34 mm/s.", "At Au2 the isomer shift comes out as +2.33 mm/s.", "At Au3 the isomer shift comes out as +3.62 mm/s.", "By Löwdin's projections in our DFT code, Au1's d orbitals hold 9.66 electrons, and dxy + dx²−y² − (dxz + dyz)/2 − dz² is +0.02, with z along the axis of Vzz; Au2's d orbitals hold 9.66 electrons, and dxy + dx²−y² − (dxz + dyz)/2 − dz² is +0.03, with z along the axis of Vzz; Au3's d orbitals hold 9.65 electrons, and dxy + dx²−y² − (dxz + dyz)/2 − dz² is −0.05, with z along the axis of Vzz. These counts move charge from anions to cations, so they compare only between sites with like neighbours, and to about 0.03 electron. A positive imbalance makes Vzz more positive, but uneven p orbitals, which aren't counted, often outweigh it.", "The isomer shift is against a source in Pt, from the density at the nucleus by a straight line that is fitted to the measured shifts of 12 sites. It misses those by nearly a fifth of their range, so the shift isn't given as a value."]}, "run_times": {"this_property": ["Our DFT code, r²SCAN single point with electric field gradients (10 atoms, 1,620 k-points): 2.2 min on 4 vCPUs (Intel Xeon).", "Our DFT code, r²SCAN single point with electric field gradients on a coarser k-mesh as a check (10 atoms, 768 k-points): 46 s on 4 vCPUs (Intel Xeon).", "Our DFT code, r²SCAN single point (10 atoms, 384 k-points): 56 s on 4 vCPUs (Intel Xeon).", "Together these used 16 vCPU-minutes."]}}